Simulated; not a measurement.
{"formula": "SrCaZnSb2", "space_group": "Cmc2_1", "property": "surface energy and band edges", "of": {"face": "(1 0 0)", "termination": "SrCaZnSb2, with SrCaZnSb2 at 2.29 Å beneath it as cut"}, "method": {"name": "r²SCAN+rVV10 on a slab, with HSE06 for the band edges that are marked so", "program": "dft", "known_error": "In our tests on ten faces, ionisation energies were on average 0.4 eV off in HSE06 and 0.8 in r²SCAN, and up to 1.1 and 1.7 too low (MgO), and seven faces' affinities 0.3 and 0.4 eV off on average, and up to 0.9 and 1.2; the surface energy is untested."}, "notes": ["The slab is bare and stoichiometric. A learned potential (PET-OMat) chose its cut and starting positions, from which r²SCAN+rVV10 relaxed it, with its middle held. A reconstruction may have been missed.", "The remaining notes are on the crystal's structure and ground state.", "With spin–orbit coupling a gap in r²SCAN+rVV10 is usually too narrow, so it needn't be nearer the real one than the gap without."], "caution": "The crystal's structure or ground state is in some doubt; see the notes after the results.", "values": {"surface_energy_J_per_m2": 0.94, "ionisation_energy_eV": 3.73, "electron_affinity_eV": 3.33, "ionisation_energy_hse06_eV": 3.77, "electron_affinity_hse06_eV": 3.18, "gap_at_face_eV": 0.4, "tensile_surface_stress_averaged_over_directions_N_per_m": 0.2, "outer_atoms_move_out_from_slab_middle_A": {"Ca": -0.16, "Sr": -0.1, "Zn": -0.23, "Sb": 0.13}}, "structure": {"cell": {"a": 4.585, "b": 17.621, "c": 7.234}, "sites": [["Sr", "4a", 0, 0.202, 0], ["Ca", "4a", 0, 0.0168, 0.282], ["Zn", "4a", 0, 0.41, 0.1233], ["Sb", "4a", 0, 0.1629, 0.5261], ["Sb", "4a", 0, 0.4365, 0.5027]], "relaxed_in": "r²SCAN+rVV10", "starting_structure": "a calculated one from the Open Quantum Materials Database", "slab": {"atoms": 80, "thickness_A": 18.3, "surface_cell": {"a": 7.23, "b": 17.62, "gamma": 90.0}}}, "ground_state": {"method": "r²SCAN+rVV10", "program": "dft", "energy_above_hull_meV_per_atom": 0, "magnetic_order": "none"}, "notes_on_the_results": {"notes": ["The cut breaks 6.3 Ca–Sb (3.13 to 3.16 Å), 6.3 Sr–Sb (3.31 to 3.35 Å) and 3.1 Zn–Sb (2.72 Å) bonds per nm², besides 6.3 Ca–Zn (3.18 to 3.61 Å) contacts, for the two new faces together.", "The values leave out spin–orbit coupling, which takes the crystal's gap from 0.40 to 0.25 eV, and can move both band edges.", "The remaining notes are on the crystal's structure and ground state.", "In r²SCAN+rVV10, a gap as narrow as this crystal's is often half the real one, or less."]}, "run_times": {"this_property": ["The learned potential PET-OMat, first guess at the structure, which DFT may not use (10 atoms): 9 s on 4 vCPUs (AMD EPYC).", "The learned potential PET-OMat, screening and relaxations of candidate slabs, 4 runs (at most 128 atoms): from 29 s (1 face) to 4.7 min (13 faces) on 16 vCPUs, summing to 7.2 min.", "r²SCAN+rVV10 single point, 19 runs: from 15 s (20 atoms, 80 k-points) to 7.5 min (80 atoms, 30 k-points, cell with vacuum) on 16 vCPUs (AMD EPYC), summing to 32 min.", "r²SCAN+rVV10 single point, 5 runs: from 21 s (10 atoms, 140 k-points) to 41 s (10 atoms, 147 k-points) on 4 vCPUs (AMD EPYC), summing to 2.2 min.", "r²SCAN+rVV10 relaxation in a fixed cell, 4 runs (cell with vacuum): from 19 s (20 atoms, 20 k-points, 4 steps) to 3.0 min (80 atoms, 8 k-points, 5 steps) on 16 vCPUs (AMD EPYC), summing to 4.6 min.", "r²SCAN+rVV10 single point with band energies, 2 runs (cell with vacuum): 53 s (30 atoms, 28 k-points, bands at 22 k-points) and 4.4 min (80 atoms, 8 k-points, bands at 14 k-points) on 16 vCPUs (AMD EPYC).", "r²SCAN+rVV10 single point with band energies, 2 runs (10 atoms, bands at 1 k-point): 9 s (48 k-points) and 12 s (80 k-points) on 4 vCPUs (AMD EPYC).", "HSE06 single point with band energies (10 atoms, 48 k-points, bands at 1 k-point): 26 s on 16 vCPUs (AMD EPYC).", "HSE06 single point, 2 runs (cell with vacuum): 43 s (20 atoms, 12 k-points) and 2.2 min (50 atoms, 3 k-points) on 16 vCPUs (AMD EPYC).", "Together these used 14 vCPU-hours.", "These runs were for 6 cuts of its faces together."]}}